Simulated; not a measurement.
{"formula": "Sr2Sb2O2Se3", "space_group": "C2/m", "property": "point defect", "of": {"defect": "N on O's site"}, "method": {"name": "HSE06 supercell at one k-point, with the atoms held where r²SCAN left them after a search in PBEsol, and corrected for its size", "program": "VASP 6.6.1, with our DFT code for the band gap and the permittivities, and pydefect 0.10.1 for the correction"}, "notes": ["Charges from +1 to −1 were calculated, in a supercell of 54 atoms whose images lie 10.1 Å apart. There, at one mean-value k-point, away from Γ, VASP relaxed ten defect structures with PBEsol, and then, with r²SCAN, the best at each charge that the defect held. A relaxation stops, often at its first step in the second functional, once it is predicted to gain under 4 meV more in the first or 8 meV in the second, and that gain is counted. One that runs out of steps may have up to 50 meV left. The size correction (after Kumagai and Oba) uses a static permittivity taken as 9 to over 200 by axis. In our DFT code's perturbation theory with r²SCAN a polar vibration is imaginary, at 20i cm⁻¹, so the crystal has no static permittivity of its own, and that vibration is taken as real and very soft.", "Only the nearest neighbours are listed, so longer bonds may be left out.", "A shallow level's depth isn't the hybrid's own, since the model takes its mass and permittivity from the study in r²SCAN.", "The remaining notes are on the crystal's structure and ground state.", "A measured crystal that otherwise matches it is reported with a distortion to a lower symmetry, which the calculated one lacks."], "caution": "Some of these results are doubtful; see the notes after them.", "structure": {"cell": {"a": 13.393, "b": 4.036, "c": 9.559, "beta": 123.41}, "sites": [["Sr", "4i", 0.1022, 0, 0.3938], ["Sb", "4i", 0.3082, 0, 0.8553], ["O", "4i", 0.3137, 0, 0.6547], ["Se", "2a", 0, 0, 0], ["Se", "4i", 0.3686, 0, 0.2966]], "relaxed_in": "r²SCAN", "starting_structure": "a measured one from the Crystallography Open Database"}, "values": {"host_band_gap_eV": 1.16, "stable_charges": [0, -1], "transition_levels": [{"charges": "0/-1", "above_valence_band_eV": 0.0, "below_conduction_band_eV": 1.16, "kind": "shallow acceptor"}]}, "ground_state": {"method": "r²SCAN", "program": "our DFT code", "energy_above_hull_meV_per_atom": 0, "magnetic_order": "none"}, "notes_on_the_results": {"notes": ["By its imaginary polar vibration the perfect crystal would distort at 0 K, and these numbers are for the undistorted form.", "VASP then ran HSE06 on two of the defect's structures and on the perfect cell, with the atoms held. Those are the states that were stable in r²SCAN or might become so, and the hybrid hasn't tested any other charge. The valence-band top is the perfect cell's highest level, moved by r²SCAN's step from its k-point to the true top, and the gap of 1.2 eV is HSE06's by our DFT code. These values leave out spin–orbit coupling, which narrows the ground state's gap by 0.06 eV.", "As the Fermi level rises through the gap, the defect's charge goes from 0 to −1. (0/−1) is shallow: no deeper state of its hole was found, and a hydrogen-like model with a calculated band mass of 0.37 free-electron masses binds it by under 0.01 eV. No positive state was found to be stable in the gap.", "Counting from the valence-band top, the study from r²SCAN's energies, in the same gap, has (0/−1) shallow, under 0.01 eV from the valence-band top by a hydrogen-like model.", "At a charge of −1, it has 1 Sb at 1.91 Å and 3 Sr at 2.45 to 2.49 Å, where O had 1 Sb at 1.96 Å and 3 Sr at 2.48 to 2.54 Å.", "In HSE06 some of the charge is in a band at a charge of 0, so that state is left out.", "These further numbers aren't settled. A state at a charge of 0 isn't counted, since some of the charge is in a band. If it is counted, then by HSE06's own states, at 0 and −1, (0/−1) lies 0.14 eV inside the valence band. The energy of so spread a hole depends on the cell. At its one k-point, the perfect crystal's highest filled level lies 0.34 eV below the valence-band top, and the hole gains up to 0.10 eV by exchange with itself.", "The remaining notes are on the crystal's structure and ground state.", "The crystal's relaxation began in space group P2_1/c with 18 atoms in the primitive cell, and ended within 0.03 Å of the higher symmetry of space group C2/m.", "Without spin–orbit coupling, a narrow gap in r²SCAN of a compound of Sb, Te, Hg or Tl can be too wide as well as too narrow."], "on_the_method": {"known_error": "Only two deep acceptors' levels were checked, which were 0.06 and 0.13 eV deeper than measured."}}, "run_times": {"this_property": ["Our DFT code, r²SCAN single point (9 atoms, 48 k-points): 10 s on 4 vCPUs (Intel Xeon).", "Our DFT code, HSE06 single point with band energies (9 atoms, 81 k-points, bands at 6 k-points): 98 s on 16 vCPUs (AMD EPYC).", "Our DFT code, r²SCAN single point with band energies (9 atoms, 108 k-points, bands at 4 k-points): 15 s on 4 vCPUs (Intel Xeon).", "Our DFT code, r²SCAN DFPT Γ-point phonons, permittivity and Born charges with their ground state (9 atoms, 108 k-points, 375-point k-mesh for the density and further k-points of its own for the field's response): 1.9 min on 16 vCPUs (AMD EPYC).", "Our DFT code, r²SCAN DFPT Γ-point phonons with their ground state (9 atoms, 432 k-points): 68 s on 16 vCPUs (AMD EPYC).", "pydefect, finite-size charge corrections, 11 runs: 2 to 5 s each on 4 vCPUs, summing to 34 s.", "Its runs, timed or not, include those on the perfect crystal, and the semilocal search for the defect's structures."]}}